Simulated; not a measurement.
{"formula": "YNb2Pd9", "space_group": "I4/mmm", "property": "Bader charges", "method": {"name": "r²SCAN, with Bader's analysis of the density", "program": "our DFT code", "known_error": "In our tests on over 100 crystals, our DFT code's and VASP's mean charges of an element differed by 0.01 e in the median, and by about 0.3 e at most, in perchlorates, where our DFT code's match a calculation with all the electrons."}, "notes": ["Sites are numbered by element in the order of the structure's list, and are given only where an element's atoms differ by 0.05 e or more.", "A Bader charge is not an oxidation state: in a salt it's usually smaller, and in an alloy it also counts how the atoms share the space.", "Our own script averages the atoms' charges, and gives any maximum of the density on a bond between two like atoms of a non-metal or metalloid to those atoms.", "Electrons between the atoms, as in an electride, count as an atom's unless the density has a maximum there."], "structure": {"cell": {"a": 3.97, "c": 24.346}, "sites": [["Y", "2a", 0, 0, 0], ["Nb", "4e", 0, 0, 0.3322], ["Pd", "2b", 0, 0, 0.5], ["Pd", "4d", 0, 0.5, 0.25], ["Pd", "4e", 0, 0, 0.1701], ["Pd", "8g", 0, 0.5, 0.0912]], "relaxed_in": "r²SCAN", "starting_structure": "a calculated one, made by putting other elements into a structure from the Materials Project or the Crystallography Open Database and relaxing it with the learned potential PET-OMat"}, "values": {"mean_charges_e": {"Y": 1.72, "Nb": 1.51, "Pd": -0.53}, "charges_of_unlike_sites_e": {"Pd1": -0.7, "Pd2": -0.48, "Pd3": -0.46, "Pd4": -0.54}, "mean_basin_volumes_Å3": {"Y": 13.3, "Nb": 12.9, "Pd": 17.0}}, "ground_state": {"method": "r²SCAN", "program": "our DFT code", "energy_above_hull_meV_per_atom": 29, "magnetic_order": "none"}, "run_times": {"this_property": ["Our DFT code, r²SCAN single point with Bader charges (12 atoms, 484 k-points): 81 s on 4 vCPUs (Intel Xeon)."]}}